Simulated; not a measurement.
{"formula": "La2Pd6As3", "space_group": "P-62m", "property": "Bader charges", "method": {"name": "r²SCAN, with Bader's analysis of the density", "program": "our DFT code", "known_error": "In our tests on over 100 crystals, our DFT code's and VASP's mean charges of an element differed by 0.01 e in the median, and by about 0.3 e at most, in perchlorates, where our DFT code's match a calculation with all the electrons."}, "notes": ["A Bader charge is not an oxidation state: in a salt it's usually smaller, and in an alloy it also counts how the atoms share the space.", "Our own script averages the atoms' charges, and gives any maximum of the density on a bond between two like atoms of a non-metal or metalloid to those atoms.", "Electrons between the atoms, as in an electride, count as an atom's unless the density has a maximum there."], "structure": {"cell": {"a": 7.497, "c": 4.369}, "sites": [["La", "2c", "1/3", "2/3", 0], ["Pd", "3f", 0.2083, 0, 0], ["Pd", "3g", 0.699, 0, 0.5], ["As", "3g", 0.3656, 0, 0.5]], "relaxed_in": "r²SCAN", "starting_structure": "a calculated one from the Open Quantum Materials Database"}, "values": {"mean_charges_e": {"La": 1.64, "Pd": -0.35, "As": -0.4}, "mean_basin_volumes_Å3": {"La": 21.0, "Pd": 19.0, "As": 18.8}}, "ground_state": {"method": "r²SCAN", "program": "our DFT code", "energy_above_hull_meV_per_atom": 10, "magnetic_order": "none"}, "run_times": {"this_property": ["Our DFT code, r²SCAN single point with Bader charges (11 atoms, 539 k-points): 46 s on 4 vCPUs (AMD EPYC)."]}}